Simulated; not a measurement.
{"formula": "Rb4N2Cl3", "space_group": "C2/c", "property": "band gap", "method": {"name": "HSE06, without phonons or spin–orbit coupling", "program": "dft", "known_error": "We have no test on such magnets, and in our tests on 44 magnetic insulators of 3d metals HSE06 missed the measured gap by 0.7 eV on average."}, "notes": ["The remaining notes are on the crystal's structure and ground state.", "r²SCAN+rVV10 can choose the wrong magnetic order, or give one to a crystal that really has none."], "caution": "The crystal's structure or ground state is in some doubt; see the notes after the results.", "structure": {"cell": {"a": 14.93, "b": 8.84, "c": 8.523, "beta": 93.58}, "sites": [["Rb", "8f", 0.0487, 0.2237, 0.011], ["Rb", "8f", 0.2168, 0.4409, 0.3469], ["N", "8f", 0.2476, 0.2767, 0.0624], ["Cl", "4e", 0, 0.5126, 0.25], ["Cl", "8f", 0.1317, 0.0973, 0.3632]], "relaxed_in": "r²SCAN+rVV10", "starting_structure": "a calculated one from the Alexandria database"}, "values": {"band_gap_eV": 1.87, "gap_type": "direct", "valence_top_at": "Γ", "conduction_bottom_at": "Γ", "least_direct_gap_eV": 1.87, "sizes_of_the_largest_moments_within_atomic_spheres_μB": {"N": 0.15}}, "ground_state": {"method": "r²SCAN+rVV10", "program": "dft", "energy_above_hull_meV_per_atom": 55, "band_gap_eV": 0.95, "magnetic_order": "ferromagnetic", "kind_of_order_is_decided_in_this_method": false}, "notes_on_the_results": {"notes": ["Both edges belong to the majority spin.", "The remaining notes are on the crystal's structure and ground state.", "The magnetic order is undecided, since a rougher run with opposed spins, which are slight within the atomic spheres, ended near or below parallel spins and wasn't followed up."]}, "run_times": {"this_property": ["HSE06 single point with band energies (18 atoms, 18 k-points, bands at 6 k-points, spin-polarised): 57 s on 32 vCPUs (Intel Xeon)."]}}